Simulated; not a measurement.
{"series": "Ions by the loss of py from Zn(py)X2, in the gas", "what_changes": "the ligand X", "about": "These values are gathered from the members' own records, and the series may have further members that aren't given here. A pair of members is compared in the methods that have both. The methods disagree on it if two put it in opposite orders, each by more than any stated margin, and it's otherwise too close to tell if one is within that margin. Signs are counted likewise. A percentage is null where the mean size is within the margin. Agreement between methods doesn't show that they're right.", "quantities": [{"quantity": "the threshold at 0 K of dissociative ionisation, in eV", "methods_and_checks": ["A threshold is the least energy that an electron has to bring for the parts at rest, with no barrier or resonance calculated, and a negative one means that the step gives out energy. Single points in PySCF, in a triple-zeta basis with diffuse functions (quadruple zeta for CCSD(T)), on ωB97X-D3(BJ) structures, with a shared spin–orbit shift and, unless the value is vertical, zero-point energy. A member may never have been made. Each ion has the lowest form that any start reached. Other isomers weren't searched for, and may lie lower. The check that follows covers only the members that are marked as within it. On 16 measured thresholds of dissociative ionisation (of halomethanes, three hydrides and three carbonyls), ωB97M-V is off by a mean of 0.25 eV (2.1%), which passes the limit of 3% that was set beforehand, as do its trends."], "members": [{"member": "e⁻ + ZnMe2(py) → ZnMe2⁺ + pyridine + 2 e⁻ (X = Me)", "ωB97M-V": 9.41, "PBE0-D3(BJ)": 9.18, "r²SCAN-D4": 9.15, "B2GP-PLYP-D3(BJ)": 9.31}, {"member": "e⁻ + ZnEt2(py) → ZnEt2⁺ + pyridine + 2 e⁻ (X = Et)", "ωB97M-V": 8.61, "PBE0-D3(BJ)": 8.32, "r²SCAN-D4": 8.25, "B2GP-PLYP-D3(BJ)": 8.53}, {"member": "e⁻ + ZnCl2(py) → ZnCl2⁺ + pyridine + 2 e⁻ (X = Cl)", "ωB97M-V": 12.83, "PBE0-D3(BJ)": 12.55, "r²SCAN-D4": 12.38, "B2GP-PLYP-D3(BJ)": 12.86}], "agreement": {"margin": 0.05, "all methods": {"on_each_member's_sign": {"agree": 3, "disagree": 0}, "on_each_pair's_order": {"agree": 3, "disagree": 0}}, "PBE0-D3(BJ) against ωB97M-V": {"on_each_member's_sign": {"agree": 3, "disagree": 0}, "on_each_pair's_order": {"agree": 3, "disagree": 0}, "mean_difference": -0.267, "mean_absolute_difference_as_percent_of_the_mean_size": 2.6, "mean_absolute_difference_in_changes_between_members_as_percent_of_their_mean_size": 1.4}, "r²SCAN-D4 against ωB97M-V": {"on_each_member's_sign": {"agree": 3, "disagree": 0}, "on_each_pair's_order": {"agree": 3, "disagree": 0}, "mean_difference": -0.357, "mean_absolute_difference_as_percent_of_the_mean_size": 3.5, "mean_absolute_difference_in_changes_between_members_as_percent_of_their_mean_size": 4.5}, "B2GP-PLYP-D3(BJ) against ωB97M-V": {"on_each_member's_sign": {"agree": 3, "disagree": 0}, "on_each_pair's_order": {"agree": 3, "disagree": 0}, "mean_difference": -0.05, "mean_absolute_difference_as_percent_of_the_mean_size": 0.7, "mean_absolute_difference_in_changes_between_members_as_percent_of_their_mean_size": 3.1}}}]}